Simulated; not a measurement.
{"formula": "K2Al2Sb3", "space_group": "P2_1/c", "property": "Bader charges", "method": {"name": "r²SCAN+rVV10, with Bader's analysis of the density", "program": "our DFT code", "known_error": "In our tests on over 100 crystals, our DFT code's and VASP's mean charges of an element differed by 0.01 e in the median, and by about 0.3 e at most, in perchlorates, where our DFT code's match a calculation with all the electrons."}, "notes": ["Sites are numbered by element in the order of the structure's list, and are given only where an element's atoms differ by 0.05 e or more.", "A Bader charge is not an oxidation state: in a salt it's usually smaller, and in an alloy it also counts how the atoms share the space.", "Our own script averages the atoms' charges, and gives any maximum of the density on a bond between two like atoms of a non-metal or metalloid to those atoms.", "The values leave out spin–orbit coupling.", "The remaining notes are on the crystal's structure and ground state.", "Without spin–orbit coupling, a narrow gap in r²SCAN+rVV10 of a compound of Sb, Te, Hg or Tl can be too wide as well as too narrow."], "structure": {"cell": {"a": 14.762, "b": 7.232, "c": 16.541, "beta": 90.58}, "sites": [["K", "4e", 0.0574, 0.0534, 0.1017], ["K", "4e", 0.1504, 0.5449, 0.019], ["K", "4e", 0.3598, 0.0293, 0.0084], ["K", "4e", 0.4253, 0.5336, 0.1086], ["Al", "4e", 0.0946, 0.738, 0.2618], ["Al", "4e", 0.187, 0.2184, 0.328], ["Al", "4e", 0.3157, 0.7344, 0.3225], ["Al", "4e", 0.4057, 0.2118, 0.2695], ["Sb", "4e", 0.0246, 0.0428, 0.3334], ["Sb", "4e", 0.1712, 0.5572, 0.3891], ["Sb", "4e", 0.2473, 0.6748, 0.6749], ["Sb", "4e", 0.2527, 0.2242, 0.1776], ["Sb", "4e", 0.3358, 0.0514, 0.4026], ["Sb", "4e", 0.4718, 0.5375, 0.3246]], "relaxed_in": "r²SCAN+rVV10", "starting_structure": "a measured one from the Crystallography Open Database"}, "values": {"mean_charges_e": {"K": 0.77, "Al": 1.67, "Sb": -1.62}, "charges_of_unlike_sites_e": {"Al1": 1.61, "Al2": 1.69, "Al3": 1.7, "Al4": 1.67, "Sb1": -1.78, "Sb2": -1.83, "Sb3": -1.25, "Sb4": -1.25, "Sb5": -1.83, "Sb6": -1.79}, "mean_basin_volumes_Å3": {"K": 23.5, "Al": 10.9, "Sb": 50.6}}, "ground_state": {"method": "r²SCAN+rVV10", "program": "our DFT code", "energy_above_hull_meV_per_atom": 0, "magnetic_order": "none"}, "run_times": {"this_property": ["Our DFT code, r²SCAN+rVV10 single point with Bader charges (56 atoms, 24 k-points): 78 s on 16 vCPUs (Intel Xeon)."]}}